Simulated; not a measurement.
{"formula": "CaCuGeO4·H2O", "space_group": "P2_1/c", "property": "lattice thermal conductivity", "of": {"temperature_K": 300}, "method": {"name": "the phonons' Boltzmann equation with three-phonon, four-phonon and isotope scattering but none by spins, and wave-like tunnelling between branches, on forces from r²SCAN", "program": "The DFT code, phono3py 4.13 and FourPhonon 1.3, with our own scripts for the force constants", "known_error": "In our test of r²SCAN near 300 K on 44 crystals that are bonded in three dimensions, it lay typically 13% above single crystals' measured values and 50% above polycrystals', and one in ten was off by a factor of 2. None of those was a metal or a magnet, or held hydrogen."}, "notes": ["The crystal is taken as perfectly ordered, and any mixing of its elements on one kind of site, as in a solid solution, would usually lower the conductivity, and greatly if their masses differ widely.", "The conductivity is a mean over directions, for the perfect lattice as it is at 0 K, whether or not that survives to this temperature.", "The force constants were fitted to the forces in 36 randomly displaced supercells, with Born charges found by perturbation theory with PBEsol+U, on the crystal as relaxed in that, with a U of 7 eV on Cu.", "The strongest bonds set the cubic forces' share, which says little of a loosely held atom.", "The carriers' medians are weighted by the heat that each mode carries, and that of the free path needn't be the product of the other two. These medians follow whichever modes still carry the heat, so more scattering can raise them.", "Branches are counted from the lowest at each wavevector.", "The phonons' mesh has 105 wavevectors, and a listed mode's share of the heat is that of all its equivalent wavevectors together. The modes nearest Γ also stand for the longer waves that the mesh misses, so their shares, and those of the lowest frequencies, depend on the mesh.", "Tunnelling between branches is in the conductivity, and is left out of the shares of the heat and of the medians.", "Hydrogen's zero-point motion is large, and its effect on the force constants is left out. In our test, r²SCAN gave LiH 1.5 times its measured conductivity, and NaH 3 times a pressed pellet's.", "An element's sites are numbered in the order in which the structure lists them.", "The heat capacity and the diffusivity too are the vibrations' alone.", "Wavevectors q are in the reciprocal axes of the conventional cell.", "The remaining notes are on the crystal's structure and ground state.", "r²SCAN can choose the wrong magnetic order, or give one to a crystal that really has none."], "caution": "The crystal's structure or ground state is in some doubt; see the notes after the results.", "values": {"conductivity_W_per_m_K": 5.1, "conductivity_by_axis_W_per_m_K": {"a": 5.1, "b": 5.1, "c": 4.9}, "principal_conductivities_W_per_m_K": [4.6, 5.1, 5.7], "isotopically_pure_conductivity_W_per_m_K": 5.2, "conductivity_in_100_nm_grains_W_per_m_K": 3.6, "conductivity_by_axis_within_one_100_nm_grain_W_per_m_K": {"a": 3.6, "b": 3.4, "c": 3.9}, "frequency_below_which_heat_is_carried_in_100_nm_grains_cm-1": {"50%": 76, "90%": 186}, "percent_of_heat_by_the_lowest_three_branches_in_100_nm_grains": 48, "lattice_thermal_diffusivity_mm2_per_s": 2.1, "isochoric_heat_capacity_MJ_per_m3_K": 2.42, "heat_carriers": {"median_free_path_nm": 36, "median_speed_km_per_s": 3.0, "median_lifetime_ps": 11, "percent_of_heat_capacity_that_carries_half_the_heat": 0.9}, "frequency_below_which_heat_is_carried_cm-1": {"50%": 63, "90%": 152}, "percent_of_heat_by_frequency_cm-1": {"0 to 25": 4, "25 to 50": 33, "50 to 75": 22, "75 to 100": 19, "100 to 125": 7, "125 to 150": 4, "150 to 175": 2, "175 to 200": 2, "200 to 225": 1, "over 225": 5}, "percent_of_heat_by_branch": {"1": 23, "2": 22, "3": 14, "4": 10, "5": 7, "6": 3, "7 to 120": 20}, "modes_that_carry_the_most_heat": [{"branch": 1, "at": "q = (0, 1/3, 0)", "equivalent_wavevectors": 2, "frequency_cm-1": 25, "speed_km_per_s": 3.5, "lifetime_ps": 73, "percent_of_heat": 4.3}, {"branch": 2, "at": "q = (1/7, 1/3, 0)", "equivalent_wavevectors": 4, "frequency_cm-1": 37, "speed_km_per_s": 3.1, "lifetime_ps": 36, "percent_of_heat": 4.0}, {"branch": 2, "at": "q = (0, 1/3, 0)", "equivalent_wavevectors": 2, "frequency_cm-1": 26, "speed_km_per_s": 3.7, "lifetime_ps": 53, "percent_of_heat": 3.4}, {"branch": 1, "at": "q = (1/7, 1/3, 0)", "equivalent_wavevectors": 4, "frequency_cm-1": 35, "speed_km_per_s": 3.0, "lifetime_ps": 32, "percent_of_heat": 3.3}, {"branch": 3, "at": "q = (0, 1/3, 0)", "equivalent_wavevectors": 2, "frequency_cm-1": 39, "speed_km_per_s": 4.8, "lifetime_ps": 26, "percent_of_heat": 2.9}, {"branch": 2, "at": "q = (1/7, 0, 0)", "equivalent_wavevectors": 2, "frequency_cm-1": 35, "speed_km_per_s": 3.6, "lifetime_ps": 30, "percent_of_heat": 2.6}, {"branch": 1, "at": "q = (1/7, 0, 0)", "equivalent_wavevectors": 2, "frequency_cm-1": 26, "speed_km_per_s": 2.7, "lifetime_ps": 52, "percent_of_heat": 2.6}, {"branch": 1, "at": "q = (0, 1/3, 1/5)", "equivalent_wavevectors": 4, "frequency_cm-1": 41, "speed_km_per_s": 3.0, "lifetime_ps": 18, "percent_of_heat": 2.3}], "heat_capacity_weighted_anharmonic_linewidth_percent_of_frequency": 2.0, "cubic_forces_at_classical_thermal_displacements_percent_of_harmonic": 17, "four_phonon_percent_of_heat_carrying_phonons_scattering": 7, "tunnelling_percent_of_conductivity": 9}, "structure": {"cell": {"a": 5.138, "b": 16.113, "c": 5.491, "beta": 102.44}, "sites": [["Ca", "4e", 0.1508, 0.1773, 0.3428], ["Cu", "2a", 0, 0, 0], ["Cu", "2d", 0.5, 0, 0.5], ["Ge", "4e", 0.4853, 0.1116, 0.9667], ["O", "4e", 0.138, 0.7085, 0.8699], ["O", "4e", 0.1642, 0.6053, 0.4692], ["O", "4e", 0.3394, 0.0487, 0.1725], ["O", "4e", 0.3422, 0.0865, 0.6563], ["O", "4e", 0.4001, 0.2115, 0.0433], ["H", "4e", 0.1367, 0.6677, 0.7359], ["H", "4e", 0.3189, 0.736, 0.9041]], "relaxed_in": "r²SCAN", "starting_structure": "a calculated one from the Materials Project"}, "ground_state": {"method": "r²SCAN", "program": "dft", "energy_above_hull_meV_per_atom": 0, "magnetic_order": "antiferromagnetic"}, "notes_on_the_results": {"notes": ["The direction of the lowest principal value lies 33° from c.", "The forces are those of the antiferromagnetic state that was calculated, at 0 K. Its spins then have less symmetry than the crystal, so the fit averages the force constants over their domains, and misses the harmonic forces by 0.4%. Heat that the spins carry is left out, and so is their scattering of phonons. That scattering would lower the lattice's part, above all where the spins are disordered. In our test at 300 K, MnF₂, MnO and MnTe, and NiO and Fe₂O₃ with a U, came out at 0.7 to 1.4 times their measured conductivities, but Cr₂O₃ at 3.4 times.", "The conductivity would be 8% higher without four-phonon scattering, and unchanged in the relaxation-time approximation.", "Our own correction for the longest sound waves, which phono3py's mesh samples poorly, gives 15% of the conductivity.", "The grains' walls are taken to scatter every phonon. The conductivity in grains includes 0.48 W/(m K) of tunnelling, which was calculated again with the walls' scattering added to the modes' widths. The values by axis within one grain include tunnelling.", "Tunnelling isn't calculated again for the mean values without four-phonon scattering and with one isotope of each element, but is held at 0.48 W/(m K).", "By the fitted force constants, the lowest optical mode at Γ is 69 cm⁻¹, moving the atoms mostly along a, with 42% of its kinetic energy on Cu (24% on Cu2 and 18% on Cu1), 27% on Ge and 27% on O; and the lowest mode of the waves that double the cell, at q = (0, 1/2, 0), is 37 cm⁻¹, with 32% of its kinetic energy on O, 28% on Ge, 24% on Cu (12% on Cu1 and 12% on Cu2) and 16% on Ca. Under 40 cm⁻¹ the fit can be off by tens of cm⁻¹, and can hide a weak instability. A mode can be low because its atoms are heavy, so these shares needn't show which atom is held most loosely.", "A separate calculation of its harmonic spectrum, by frozen waves, found no imaginary mode at its own wavevectors.", "The remaining notes are on the crystal's structure and ground state.", "Without a U, the gap in r²SCAN of a compound with moments on an open d shell can be several times too narrow."]}, "run_times": {"this_property": ["Drawing of randomly displaced supercells: 10 s on 4 vCPUs (Intel Xeon).", "r²SCAN single point, 40 runs (spin-polarised): from 61 s (400 atoms, 1 k-point) to 14 min (400 atoms, 2×2×2 k-mesh) on 16 vCPUs, summing to 2.5 h.", "PBEsol+U single point, 3 runs (80 atoms, spin-polarised): from 24 s (12 k-points) to 2.4 min (48 k-points) on 16 vCPUs (Intel Xeon), summing to 3.5 min.", "PBEsol+U search for the lowest filling of the orbitals (80 atoms, 4 k-points, spin-polarised, light settings): 6.1 min on 4 vCPUs (Intel Xeon).", "PBEsol+U relaxation (80 atoms, 12 k-points, spin-polarised, 6 steps): 67 s on 16 vCPUs (Intel Xeon).", "PBEsol+U single point with band energies, 3 runs (80 atoms, 48 k-points, spin-polarised): from 87 s (bands at 36 k-points) to 3.5 min (bands at 15 k-points) on 16 vCPUs, summing to 6.6 min.", "PBEsol+U DFPT permittivity and Born charges with their ground state (80 atoms, 24 k-points, further k-points of its own for the field's response, spin-polarised): 5.9 min on 16 vCPUs (Intel Xeon).", "phono3py and FourPhonon, phonon Boltzmann transport with three-phonon scattering and randomly sampled four-phonon processes, after a fit of force constants to given forces (40 atoms, 105 three-phonon q-points): 17 min on 16 vCPUs (AMD EPYC).", "Together these used 50 vCPU-hours."]}}